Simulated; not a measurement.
{"formula": "MnTiO4", "space_group": "P2_1/c", "property": "electronic permittivity and Born charges", "method": {"name": "HSE06 perturbation theory, with the ions held, on the structure from r²SCAN+U (U = 1.7 eV on Mn and 1.4 eV on Ti), in its magnetic order", "program": "dft", "known_error": "In our tests of HSE06 on 15 magnetic insulators, beside four in which it gave no value or didn't finish, the electronic permittivity was typically 6% from the measured one, and no crystal's mean error was much over 10%, except in two compounds of Eu, whose values were 20 and 51% too high."}, "notes": ["The indices and the reflectance, at normal incidence, hold well below the gap and above the vibrations, and the polarisability is by Clausius and Mossotti's relation. A single permittivity is a mean over directions, and the single index and the reflectance follow from the mean electronic permittivity. The principal indices are listed lowest first, and the birefringence is their spread.", "Tensors have x along a and y in the plane of a and b, and a Born tensor is that of the atom at its site's listed position, with a row for each direction of the field. An element's sites are numbered in the structure's order.", "The structure's stability wasn't tested in HSE06.", "The remaining notes are on the crystal's structure and ground state.", "In our tests on oxides, the gap in r²SCAN with a U missed measured ones by 0.5 eV on average, and was about as often too wide as too narrow.", "r²SCAN+U can choose the wrong magnetic order, or give one to a crystal that really has none."], "caution": "Some of these results are doubtful; see the notes after them.", "values": {"electronic_permittivity": 7.17, "refractive_index": 2.68, "principal_refractive_indices": [2.606, 2.606, 2.814], "birefringence": 0.208, "reflectance_below_the_gap": 0.208, "electronic_polarisability_Å3_per_formula_unit": 9.51, "electronic_permittivity_tensor": [[7.04, 0, 0.46], [0, 6.79, 0], [0.46, 0, 7.67]], "born_charges_e": [{"site": "Mn", "mean": 5.24, "tensor": [[4.97, 0.72, 0.03], [1.08, 5.01, -0.18], [0.13, -0.82, 5.74]]}, {"site": "Ti", "mean": 6.6, "tensor": [[6.74, 1.07, 1.02], [0.67, 6.11, -0.91], [0.82, -0.35, 6.95]]}, {"site": "O1", "mean": -2.84, "tensor": [[-2.76, 1.35, -0.18], [1.39, -2.71, -0.94], [-0.07, -1.06, -3.07]]}, {"site": "O2", "mean": -3.08, "tensor": [[-3.1, -1.44, -0.34], [-1.41, -2.85, 0.87], [-0.41, 0.8, -3.28]]}]}, "structure": {"cell": {"a": 5.368, "b": 4.506, "c": 5.353, "beta": 113.8}, "sites": [["Mn", "2a", 0, 0, 0], ["Ti", "2d", 0.5, 0, 0.5], ["O", "4e", 0.1473, 0.2012, 0.3433], ["O", "4e", 0.3423, 0.6856, 0.6452]], "relaxed_in": "r²SCAN+U (U = 1.7 eV on Mn and 1.4 eV on Ti)", "starting_structure": "a calculated one from the Alexandria database"}, "ground_state": {"method": "r²SCAN+U", "program": "dft", "energy_above_hull_meV_per_atom": 18, "magnetic_order": "antiferromagnetic"}, "notes_on_the_results": {"notes": ["Where the gap without exact exchange is narrow or closed, as it is here, HSE06's electronic permittivity can be far off."]}, "run_times": {"this_property": ["HSE06 single point (24 atoms, 32 k-points, spin-polarised): 44 s on 16 vCPUs (AMD EPYC).", "HSE06 DFPT permittivity and Born charges with their ground state (24 atoms, 32 k-points, spin-polarised): 50 min on 32 vCPUs (Intel Xeon).", "Together these used 27 vCPU-hours."]}}